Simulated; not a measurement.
{"material": "amorphous Ga₄₆Zn₃₂Mg₂₂ oxide", "family": "amorphous oxide semiconductors", "design": {"base": "Ga", "second": "Zn", "second_percent": 32, "third": "Mg", "third_percent": 22, "fourth": null, "fourth_percent": 0}, "nominal_atomic_percent": {"Ga": 20.63, "Mg": 9.87, "O": 55.16, "Zn": 14.35}, "method": "One cell of this glass, which learned potentials quenched from the melt and DFT then relaxed. One cell's values scatter about the glass's. Springs kept the hot anions from pairing. So fast a quench leaves more disorder than a real glass has, and the composition may really crystallise or unmix. VASP then calculated the cells in r²SCAN+rVV10 at one k-point, without spin. A cell counts as relaxed if no force is over 0.15 eV/Å. A learned potential proposes how the ions follow a strain or a field, and directions in which it slides are pinned. That can leave one cell's modulus a fifth too high. The moduli are Voigt's averages, an upper bound. Neighbours are counted within 1.32 times the cation's usual distance to its three nearest anions, and their means are over the cations. The mean bond length averages each kind of bond's median. The formation energy is from the elements' crystals and molecules, whose runs had their own cutoff and k-meshes, with no correction. The electrons' responses are plain r²SCAN's. The spectrum is of independent electrons on a finer mesh, with the empty bands raised by HSE06's shift. Tauc's line is fitted where α is 30,000 to 200,000 per cm, and no gap is given where it ends well below the cells' lowest transitions. The index is at 633 nm, from ε∞ in a finite field, with that spectrum's dispersion.", "check_against_measurements": {"summary": "Against measurements on dense films and bulk glasses of oxides and oxynitrides, this method's mean error, and its root-mean-square error in a change, were: density 1% low and 5% (45 cases); Young's modulus 18% low and 21% (29 cases); index 1% high and 3% (34 cases); dielectric constant κ 3% low and 37% (76 cases); Tauc gap 13% low and 23% (31 cases, and 1 with no value). Over amorphous materials of all sorts, they were 1% high and 2% for 50 bond lengths, and 1% high and 13% for 53 coordination numbers. No formation energy or thermal conductivity was compared.", "properties": {"density": {"bar": "met", "least_change_taken_as_resolved": "12%"}, "Young's modulus": {"bar": "missed, with an error in a change of 21% (23% among films), against a bar of 11% and 64% for predicting no change", "least_change_taken_as_resolved": "26%"}, "refractive index": {"bar": "missed, with an error in a change of 4.1% among films, against a bar of 3.5% and 19% for predicting no change", "least_change_taken_as_resolved": "7%"}, "dielectric constant κ": {"bar": "missed, with an error in a change of 37% (45% among films), against a bar of 15% and 90% for predicting no change", "least_change_taken_as_resolved": "57%"}, "mean bond length": {"bar": "missed, with an error in a change of 2.7% among films, against a bar of 2% and 22% for predicting no change", "least_change_taken_as_resolved": "4%"}, "mean coordination number": {"bar": "missed, with an error in a change of 13% (15% among films), against a bar of 10% and 69% for predicting no change", "least_change_taken_as_resolved": "17%"}}}, "atoms_in_the_cell": {"Ga": 20, "Mg": 10, "O": 54, "Zn": 14}, "density_g_per_cm3": 4.696, "youngs_modulus_gpa": 105.644, "mean_coordination": 4.432, "mean_bond_length_angstrom": 1.949, "formation_energy_ev_per_atom": -2.068, "static_dielectric_constant": 11.432, "refractive_index": 1.842, "bulk_modulus_gpa": 96.689, "shear_modulus_gpa": 40.08, "electronic_dielectric_constant": 3.29, "hse06_gap_between_levels_at_gamma_ev": 3.567, "failures": [], "structure_from_the_learned_potential": {"cubic_cell_side_angstrom": 10.676, "positions_angstrom": {"Ga": [[8.902, 2.025, 4.678], [8.54, 10.198, 9.519], [2.086, 3.902, 1.825], [2.2, 0.132, 5.94], [3.285, 1.894, 10.664], [0.631, 2.629, 6.904], [3.255, 6.026, 7.864], [7.002, 9.762, 5.416], [6.287, 1.715, 10.49], [2.858, 4.917, 5.021], [1.195, 8.316, 2.755], [7.877, 4.176, 10.452], [0.237, 5.53, 7.129], [1.705, 4.189, 9.383], [6.683, 1.155, 2.854], [8.386, 7.155, 10.035], [8.876, 7.786, 3.708], [5.98, 3.408, 5.515], [6.061, 6.363, 4.222], [9.823, 10.642, 6.642]], "Mg": [[8.904, 7.602, 6.884], [1.533, 8.019, 5.521], [1.912, 0.828, 2.682], [0.585, 3.597, 4.136], [5.578, 0.466, 8.074], [0.308, 8.367, 8.509], [3.632, 7.087, 2.37], [9.446, 10.467, 1.921], [4.353, 9.387, 3.754], [1.083, 6.677, 10.632]], "O": [[0.011, 1.993, 5.253], [4.898, 8.612, 1.929], [3.05, 0.438, 4.259], [7.757, 5.852, 0.394], [7.401, 3.839, 8.693], [0.244, 7.362, 6.86], [4.879, 5.646, 2.989], [1.614, 6.164, 8.74], [4.71, 1.798, 9.505], [6.239, 5.246, 5.773], [3.043, 6.433, 6.034], [2.921, 0.366, 0.991], [7.577, 7.072, 8.305], [1.7, 2.354, 9.883], [9.829, 0.162, 10.672], [0.953, 2.53, 2.425], [7.336, 0.935, 9.098], [5.885, 2.667, 3.648], [2.039, 4.899, 3.374], [9.372, 3.701, 3.672], [4.432, 7.359, 8.208], [0.238, 3.952, 8.213], [9.308, 9.426, 7.992], [2.231, 1.659, 6.971], [6.184, 0.465, 1.212], [3.684, 3.118, 1.364], [4.895, 9.758, 9.419], [9.377, 3.138, 0.118], [5.388, 1.858, 6.6], [6.623, 3.212, 0.814], [0.603, 9.932, 5.818], [2.046, 7.669, 1.266], [7.502, 8.84, 10.305], [8.372, 8.957, 2.399], [8.322, 8.501, 5.314], [3.076, 9.314, 6.59], [9.972, 1.496, 7.827], [0.659, 10.038, 2.234], [3.364, 4.274, 8.435], [1.642, 9.408, 9.315], [0.004, 7.513, 3.852], [6.091, 9.557, 7.001], [2.706, 8.239, 3.832], [7.831, 3.086, 5.83], [5.529, 8.045, 4.706], [10.14, 7.492, 10.023], [9.103, 5.574, 6.56], [5.939, 10.653, 4.114], [1.181, 4.381, 5.888], [7.807, 6.27, 3.641], [8.544, 1.292, 2.912], [4.006, 3.549, 5.376], [1.478, 4.858, 0.421], [8.329, 0.48, 5.69]], "Zn": [[6.141, 8.367, 8.69], [1.254, 9.933, 0.349], [7.328, 5.317, 7.494], [3.82, 2.764, 7.386], [5.331, 3.962, 2.131], [6.74, 8.833, 1.498], [4.443, 9.896, 0.578], [9.612, 2.974, 1.939], [3.301, 9.101, 8.565], [8.53, 4.94, 4.858], [4.512, 1.534, 4.77], [10.47, 1.857, 9.81], [8.154, 2.369, 7.714], [4.614, 8.106, 6.356]]}}, "structure_relaxed_by_dft": {"cubic_cell_side_angstrom": 10.651, "positions_angstrom": {"Ga": [[8.888, 2.025, 4.657], [8.525, 10.172, 9.492], [2.076, 3.888, 1.821], [2.191, 0.126, 5.916], [3.276, 1.885, 10.631], [0.639, 2.621, 6.891], [3.251, 6.009, 7.86], [6.969, 9.726, 5.389], [6.275, 1.704, 10.447], [2.868, 4.914, 5.003], [1.199, 8.289, 2.75], [7.852, 4.165, 10.432], [0.239, 5.524, 7.112], [1.681, 4.178, 9.367], [6.669, 1.167, 2.833], [8.359, 7.148, 10.032], [8.866, 7.755, 3.698], [5.971, 3.407, 5.505], [6.044, 6.358, 4.214], [9.792, 10.605, 6.608]], "Mg": [[8.887, 7.59, 6.879], [1.549, 8.001, 5.514], [1.906, 0.822, 2.681], [0.589, 3.589, 4.132], [5.573, 0.458, 8.048], [0.313, 8.36, 8.492], [3.631, 7.079, 2.35], [9.434, 10.444, 1.924], [4.339, 9.372, 3.741], [1.075, 6.66, 10.616]], "O": [[0.024, 1.985, 5.233], [4.887, 8.59, 1.928], [3.052, 0.423, 4.237], [7.721, 5.841, 0.414], [7.357, 3.821, 8.674], [0.251, 7.36, 6.844], [4.841, 5.632, 2.999], [1.602, 6.155, 8.728], [4.694, 1.796, 9.454], [6.2, 5.255, 5.777], [3.047, 6.432, 6.027], [2.906, 0.366, 0.997], [7.565, 7.055, 8.295], [1.685, 2.339, 9.853], [9.814, 0.155, 0.006], [0.945, 2.512, 2.428], [7.328, 0.933, 9.057], [5.89, 2.68, 3.645], [2.021, 4.884, 3.37], [9.358, 3.7, 3.659], [4.426, 7.345, 8.21], [0.214, 3.941, 8.201], [9.286, 9.39, 7.966], [2.241, 1.647, 6.964], [6.171, 0.448, 1.198], [3.681, 3.116, 1.351], [4.888, 9.748, 9.399], [9.36, 3.134, 0.106], [5.399, 1.846, 6.59], [6.608, 3.191, 0.825], [0.592, 9.898, 5.763], [2.057, 7.666, 1.242], [7.475, 8.828, 10.289], [8.367, 8.933, 2.388], [8.311, 8.476, 5.303], [3.062, 9.279, 6.571], [9.951, 1.477, 7.802], [0.655, 10.012, 2.246], [3.356, 4.257, 8.434], [1.629, 9.43, 9.277], [0.017, 7.453, 3.843], [6.072, 9.53, 6.987], [2.714, 8.21, 3.826], [7.828, 3.096, 5.818], [5.532, 8.054, 4.694], [10.12, 7.492, 10.011], [9.078, 5.577, 6.552], [5.913, 10.638, 4.09], [1.188, 4.372, 5.882], [7.786, 6.244, 3.62], [8.537, 1.291, 2.889], [3.997, 3.528, 5.371], [1.437, 4.845, 0.43], [8.294, 0.482, 5.663]], "Zn": [[6.125, 8.345, 8.682], [1.24, 9.916, 0.35], [7.302, 5.307, 7.48], [3.834, 2.744, 7.398], [5.316, 3.959, 2.129], [6.721, 8.848, 1.505], [4.421, 9.87, 0.58], [9.593, 2.954, 1.929], [3.293, 9.097, 8.548], [8.527, 4.935, 4.849], [4.502, 1.53, 4.764], [10.439, 1.843, 9.776], [8.135, 2.361, 7.686], [4.601, 8.068, 6.344]]}}, "run_times": ["melt and quench on the learned potential PET-MAD-S 1.6 (with VASP's single points, to correct its pressure), 6 runs (96 to 98 atoms): 2,760 to 5,244 s each on 16 vCPUs (AMD EPYC).", "r²SCAN+rVV10 relaxation in VASP, 6 runs (96 to 98 atoms): 674 to 1,409 s each on 16 vCPUs (AMD EPYC).", "r²SCAN response to a field in VASP, 4 runs (96 to 98 atoms): 1,048 to 2,875 s each on 16 vCPUs (AMD EPYC, Intel Xeon).", "r²SCAN+rVV10 force constants in VASP, 4 runs (96 to 98 atoms): 1,195 to 1,357 s each on 16 vCPUs (AMD EPYC, Intel Xeon).", "r²SCAN+rVV10 elastic constants in VASP, 6 runs (96 to 98 atoms): 1,544 to 2,490 s each on 16 vCPUs (AMD EPYC, Intel Xeon).", "HSE06 levels in VASP, 4 runs (96 to 98 atoms): 186 to 213 s each on 16 vCPUs (Intel Xeon).", "r²SCAN optical spectrum in VASP, 4 runs (96 to 98 atoms): 1,423 to 1,817 s each on 16 vCPUs (AMD EPYC, Intel Xeon)."]}